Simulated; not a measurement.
{"formula": "MnN2F2", "space_group": "C2/m", "property": "band gap", "method": {"name": "HSE06, without phonons or spin–orbit coupling", "program": "dft", "known_error": "We have no test on such salts of divalent manganese, and in our tests on ten ionic halides without moments, to which it gave 4 to 6 eV, HSE06 was 1.1 to 2.6 eV narrower than the measured band gap."}, "notes": ["The least direct gap is taken within one spin.", "Excitations within a partly filled d shell can absorb light far below this gap.", "Coordinates of k are in the reciprocal axes of the conventional cell.", "The remaining notes are on the crystal's structure and ground state.", "r²SCAN+rVV10 can choose the wrong magnetic order, or give one to a crystal that really has none."], "caution": "The crystal's structure or ground state is in some doubt; see the notes after the results.", "structure": {"cell": {"a": 5.784, "b": 3.336, "c": 7.535, "beta": 93.8}, "sites": [["Mn", "2a", 0, 0, 0], ["N", "4i", 0.0194, 0, 0.43], ["F", "4i", 0.3229, 0, 0.8776]], "relaxed_in": "r²SCAN+rVV10", "starting_structure": "a calculated one from the Alexandria database"}, "values": {"band_gap_eV": 5.03, "gap_type": "indirect", "valence_top_at": "zone-boundary point k = (0, 0, 0.5)", "conduction_bottom_at": "zone-boundary point k = (0.5, 0.5, −0.5)", "least_direct_gap_eV": 5.26, "least_direct_gap_at": "zone-boundary point k = (0.5, 0.5, −0.5)"}, "ground_state": {"method": "r²SCAN+rVV10", "program": "dft", "energy_above_hull_meV_per_atom": 70, "band_gap_eV": 2.86, "magnetic_order": "ferromagnetic", "kind_of_order_is_decided_in_this_method": false}, "notes_on_the_results": {"notes": ["Both edges belong to the majority spin.", "The remaining notes are on the crystal's structure and ground state.", "The magnetic order is undecided, since the lowest states are too close to rank with confidence."]}, "run_times": {"this_property": ["HSE06 single point with band energies (5 atoms, 108 k-points, bands at 4 k-points, spin-polarised): 16 s on 16 vCPUs (AMD EPYC)."]}}